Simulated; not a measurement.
{"formula": "CaF2", "space_group": "Fm-3m", "property": "effective masses", "method": {"name": "r²SCAN without spin–orbit coupling or phonons, as the bare bands' conductivity masses, averaged over each edge's carriers at 300 K", "program": "The DFT code and BoltzTraP2 26.3.1", "known_error": "In our tests against HSE06 with spin–orbit coupling, r²SCAN's mean masses were 8% off for the electrons of 12 semiconductors and 13% off for the holes of nine, which were mostly too light."}, "notes": ["The distance to the next band is the least at one k-point, among the states within 0.1 eV of the edge.", "The remaining notes are on the crystal's structure and ground state.", "The gap of a halide in r²SCAN is typically 25 to 35% too narrow, by our tests."], "caution": "The crystal's structure or ground state is in some doubt; see the notes after the results.", "structure": {"cell": {"a": 5.439}, "sites": [["Ca", "4a", 0, 0, 0], ["F", "8c", 0.25, 0.25, 0.25]], "relaxed_in": "r²SCAN", "starting_structure": "a measured one from the Crystallography Open Database"}, "values": {"electron_mass_mₑ": 0.57, "electron_density_of_states_mass_mₑ": 0.57, "effective_density_of_conduction_states_at_300_K_per_cm3": 1.1e+19, "conduction_bottom_at": "Γ", "distance_to_the_next_conduction_band_eV": 1.9, "hole_mass_mₑ": 2.1, "hole_density_of_states_mass_mₑ": 7.5, "effective_density_of_valence_states_at_300_K_per_cm3": 5.1e+20, "valence_top_at": "X", "distance_to_the_next_valence_band_eV": 0.17}, "ground_state": {"method": "r²SCAN", "program": "dft", "energy_above_hull_meV_per_atom": 0, "magnetic_order": "none"}, "notes_on_the_results": {"notes": ["The remaining notes are on the crystal's structure and ground state.", "Only estimates put some other structures of this formula higher, so one may still be lower. They rest partly on a stored DFT result in the DFT code's r²SCAN+rVV10, shifted by a fit to the scale of the DFT code's r²SCAN, and partly on a structure that a learned potential relaxed, and DFT didn't."]}, "run_times": {"this_property": ["r²SCAN single point with band energies, 5 runs (3 atoms, 6×6×6 k-mesh): from 1 s (bands at 56 k-points) to 1 s (bands at 320 k-points) on 4 vCPUs (AMD EPYC), summing to 5 s.", "BoltzTraP2, band interpolation and Boltzmann transport (3 atoms, 4 bands, 539 irreducible k-points): 20 s on 4 vCPUs (AMD EPYC).", "Together these used 1.7 vCPU-minutes."]}}